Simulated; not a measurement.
{"formula": "Ba3Fe2O8", "space_group": "C2/m", "property": "band gap", "method": {"name": "HSE06, without phonons or spin–orbit coupling", "program": "dft", "known_error": "In our tests on 44 magnetic insulators of 3d metals, HSE06 missed the measured gap, mostly an edge of absorption, by 0.7 eV on average, and was usually too wide."}, "notes": ["HSE06 can hold up moments and open a false gap in a compound that is really a metal, as many with one d electron or a mixed valence are.", "Coordinates of k are in the reciprocal axes of the conventional cell.", "The remaining notes are on the crystal's structure and ground state.", "r²SCAN+U can choose the wrong magnetic order, or give one to a crystal that really has none.", "With a U, an order of the d orbitals can distort a crystal far more than it really does."], "values": {"band_gap_eV": 1.63, "gap_type": "indirect", "valence_top_at": "Γ", "conduction_bottom_at": "zone-boundary point k = (0.5, 0.5, −0.5)", "least_direct_gap_eV": 1.93, "least_direct_gap_at": "zone-boundary point k = (0.5, 0.5, −0.5)", "sizes_of_the_largest_moments_within_atomic_spheres_μB": {"Fe": 2.3, "O": 0.11}}, "structure": {"cell": {"a": 9.848, "b": 5.722, "c": 7.851, "beta": 113.52}, "sites": [["Ba", "2a", 0, 0, 0], ["Ba", "4i", 0.2068, 0, 0.6219], ["Fe", "4i", 0.4074, 0, 0.2189], ["O", "4i", 0.2673, 0, 0.295], ["O", "4i", 0.3089, 0, 0.9842], ["O", "8j", 0.0257, 0.2681, 0.3084]], "relaxed_in": "r²SCAN+U (U = 2.5 eV on Fe)", "starting_structure": "a guess, made by putting other elements into another crystal's structure, and relaxing or resizing it with learned potentials"}, "ground_state": {"method": "r²SCAN+U", "program": "dft", "energy_above_hull_meV_per_atom": 106, "band_gap_eV": 0.39, "magnetic_order": "antiferromagnetic"}, "notes_on_the_results": {"notes": ["The remaining notes are on the crystal's structure and ground state.", "The crystal's relaxation began in space group R-3m with 13 atoms in the primitive cell, and didn't keep that symmetry."]}, "run_times": {"this_property": ["HSE06 single point with band energies (13 atoms, 45 k-points, bands at 6 k-points, spin-polarised): 67 s on 16 vCPUs (AMD EPYC)."]}}